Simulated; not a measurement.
{"formula": "NaMg2InSe4", "space_group": "I-42m", "property": "relaxed structure and formation energy", "method": {"name": "r²SCAN+rVV10", "program": "dft"}, "notes": ["A learned potential took the relaxation's first steps, and DFT finished it. No distortion of lower symmetry was looked for, except any that an order of spins or orbitals brings, so the crystal may be unstable against one.", "The hull is built from a list of measured and predicted phases of these elements, in the same method. Most of those were relaxed by a learned potential and then loosely by DFT, which in a few left the potential's cell as it was.", "The formation energy is relative to bcc Na, hcp Mg, fcc In and trigonal Se.", "Our list of phases has no other structure of this formula, so none was compared.", "The gap in r²SCAN+rVV10 is typically 20 to 30% too narrow, by our tests."], "structure": {"cell": {"a": 6.221, "c": 11.538}, "sites": [["Na", "2a", 0, 0, 0], ["Mg", "4d", 0, 0.5, 0.25], ["In", "2b", 0, 0, 0.5], ["Se", "8i", 0.236, 0.236, 0.3665]], "relaxed_in": "r²SCAN+rVV10", "before_relaxation": {"source": "a calculated one from the Alexandria database", "space_group": "I-42m", "cell": {"a": 6.285, "c": 11.785}, "sites": [["Na", "2a", 0, 0, 0], ["Mg", "4d", 0, 0.5, 0.25], ["In", "2b", 0, 0, 0.5], ["Se", "8i", 0.2357, 0.2357, 0.3662]]}}, "values": {"formation_energy_eV_per_atom": -1.193, "energy_above_hull_meV_per_atom": 50, "cohesive_energy_eV_per_atom": 3.47, "band_gap_eV": 2.57, "gap_is_direct": true, "least_direct_gap_eV": 2.57, "density_g_per_cm3": 3.74, "volume_Å3_per_atom": 27.91, "magnetic_order": "none", "dimensions_of_bonding": 3, "is_polar": false, "nearest_neighbours_Å": {"Mg–Se": 2.58, "In–Se": 2.59, "Na–Se": 2.79}, "neighbours": {"Na": "4 Se at 2.79 Å [NaSe₄ tetrahedron]", "Mg": "4 Se at 2.58 Å [MgSe₄ tetrahedron, angles 106 to 117°]", "In": "4 Se at 2.59 Å [InSe₄ tetrahedron]", "Se": "2 Mg at 2.58 Å, 1 In at 2.59 Å and 1 Na at 2.79 Å"}, "lowest_mixture_of_other_formulas": [{"formula": "MgSe", "space_group": "Fm-3m", "share_of_atoms": 0.5, "formation_energy_eV_per_atom": -1.473, "structure_is_from": "the Materials Project"}, {"formula": "NaInSe2", "space_group": "R-3m", "share_of_atoms": 0.5, "formation_energy_eV_per_atom": -1.013, "structure_is_from": "the Materials Project"}], "energy_above_that_mixture_meV_per_atom": 50}, "notes_on_the_results": {"notes": ["Through its 4 Se, Na shares corners with 8 Mg and 4 In. Through its 4 Se, Mg shares corners with 4 Na, 4 Mg (Mg–Se–Mg 117°) and 4 In. Through its 4 Se, In shares corners with 4 Na and 8 Mg.", "No moments survive from a start with parallel spins.", "The band gap is direct, at Γ."], "on_the_method": {"known_error": "On compounds with a large volume per atom in our tests, it missed measured formation enthalpies by 0.06 eV per atom and volumes by 1.7% on average. Its competing phases and elements may have used any of our builds. Put on one zero, their energies agreed within 0.13 meV per atom in nine of ten, but about one magnetic run in fifty ended in another state."}}, "run_times": {"relaxation_and_ground_state": ["The learned potential PET-MAD, first guess at the structure, which DFT may not use (8 atoms): 11 s on 4 vCPUs (AMD EPYC).", "r²SCAN+rVV10 single point, 2 runs (8 atoms): 8 s (200 k-points) and 9 s (36 k-points, spin-polarised) on 4 vCPUs (AMD EPYC).", "r²SCAN+rVV10 relaxation (8 atoms, 36 k-points, 5 steps): 9 s on 4 vCPUs (AMD EPYC).", "r²SCAN+rVV10 single point with band energies, 2 runs (8 atoms, 75 k-points): 5 s (bands at 3 k-points) and 13 s (bands at 49 k-points) on 4 vCPUs (AMD EPYC).", "Together these used 3.7 vCPU-minutes."]}}